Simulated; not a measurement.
{"formula": "MnCrO4", "space_group": "C2/m", "property": "relaxed structure and formation energy", "method": {"name": "r²SCAN+U (U = 1.7 eV on Mn and 1 eV on Cr)", "program": "dft", "known_error": "On oxides and halides with a U in our tests, it missed measured formation enthalpies by 0.03 eV per atom and volumes by 1% on average. Its competing phases and elements may have used any of our builds. Put on one zero, their energies agreed within 0.13 meV per atom in nine of ten, but about one magnetic run in fifty ended in another state."}, "notes": ["A learned potential took the relaxation's first steps, and DFT finished it. No distortion of lower symmetry was looked for, except any that an order of spins or orbitals brings, so the crystal may be unstable against one.", "The hull is built from a list of measured and predicted phases of these elements, in the same method. Most of those were relaxed by a learned potential and then loosely by DFT, which in a few left the potential's cell as it was.", "The energies of the metals with a U, and of O₂, F₂ and Cl₂, each have a shift that is fitted to measured formation enthalpies.", "A label such as Mn1 counts that element's sites, in the structure's order.", "The formation energy is relative to Mn's fitted energy, Cr's fitted energy and O₂'s fitted energy.", "Its gap is called direct or indirect in the zone of the magnetic cell, which is twice as large as the crystal's primitive cell and folds its bands.", "In our tests on oxides of divalent Mn or Ni, the gap in r²SCAN with a U was mostly too narrow, by up to 1.8 eV.", "r²SCAN+U can choose the wrong magnetic order, or give one to a crystal that really has none."], "caution": "Some of these results are doubtful; see the notes after them.", "structure": {"cell": {"a": 10.07, "b": 9.298, "c": 6.844, "beta": 103.63}, "sites": [["Mn", "4g", 0, 0.1857, 0], ["Mn", "4i", 0.2084, 0, 0.3697], ["Cr", "4h", 0, 0.255, 0.5], ["Cr", "4i", 0.274, 0, 0.911], ["O", "4i", 0.1439, 0, 0.0372], ["O", "4i", 0.2106, 0, 0.6698], ["O", "8j", 0.0447, 0.1561, 0.3193], ["O", "8j", 0.1313, 0.352, 0.6039], ["O", "8j", 0.1381, 0.3545, 0.0249]], "relaxed_in": "r²SCAN+U (U = 1.7 eV on Mn and 1 eV on Cr)", "before_relaxation": {"source": "a calculated one from the Materials Project", "space_group": "C2/m", "cell": {"a": 10.23, "b": 9.461, "c": 6.961, "beta": 104}, "sites": [["Mn", "4g", 0, 0.185, 0], ["Mn", "4i", 0.2075, 0, 0.368], ["Cr", "4h", 0, 0.2549, 0.5], ["Cr", "4i", 0.2739, 0, 0.9108], ["O", "4i", 0.1439, 0, 0.037], ["O", "4i", 0.2105, 0, 0.6698], ["O", "8j", 0.0445, 0.1569, 0.3189], ["O", "8j", 0.1318, 0.3514, 0.604], ["O", "8j", 0.1384, 0.3545, 0.024]]}}, "values": {"formation_energy_eV_per_atom": -1.872, "energy_above_hull_meV_per_atom": 85, "band_gap_eV": 1.37, "gap_is_direct": false, "least_direct_gap_eV": 1.45, "density_g_per_cm3": 3.65, "volume_Å3_per_atom": 12.97, "magnetic_order": "antiferromagnetic", "kind_of_order_is_decided_in_this_method": true, "net_moment_μB_per_formula_unit": 0.0, "dimensions_of_bonding": 3, "is_polar": false, "nearest_neighbours_Å": {"Cr–O": 1.62, "Mn–O": 2.05}, "neighbours": {"Mn1 and Mn2": "6 O at 2.05 to 2.23 Å [MnO₆ octahedron, angles 79 to 100°]", "Cr1 and Cr2": "4 O at 1.62 to 1.73 Å [CrO₄ tetrahedron, angles 107 to 114°]", "O1": "1 Cr at 1.73 Å and 3 Mn (1 at 2.21 and 2 at 2.23 Å)", "O2, O4 and O5": "1 Cr at 1.62 Å and 1 Mn at 2.05 to 2.10 Å (Cr–O–Mn 158 to 165°)", "O3": "1 Cr at 1.68 Å and 2 Mn at 2.14 and 2.16 Å"}, "shortest_distances_of_other_pairs_Å": {"Mn–Cr": 3.36, "Mn–Mn": 3.36}, "lowest_mixture_of_other_formulas": [{"formula": "CrO2", "space_group": "P4_2/mnm", "share_of_atoms": 0.5, "formation_energy_eV_per_atom": -2.077, "structure_is_from": "the Materials Project"}, {"formula": "MnO2", "space_group": "P4_2/mnm", "share_of_atoms": 0.5, "formation_energy_eV_per_atom": -1.836, "structure_is_from": "the Materials Project"}], "energy_above_that_mixture_meV_per_atom": 85}, "measured": ["Measured on Mn0.5Cr0.5O2 (alloy, orthorhombically distorted rutile, CaCl2 type, Pnnm): saturation moment per atom 0.107 μB.", "Measured on MnCrO4 (Cmcm): volume 12.84 Å³/atom (298 K, diffraction)."], "notes_on_the_results": {"notes": ["Through its 6 O, Mn1 shares edges with 3 Mn, and corners with 6 Cr. Through its 6 O, Mn2 shares edges with 2 Mn, and corners with 6 Cr. Through its 4 O, each Cr shares corners with 6 Mn.", "Another structure of this formula, one built by analogy with a form of MnMoO₄, in space group P2/c, lies 39 meV per atom below the crystal. That structure has a formation energy of −1.911 eV per atom and 9.3 Å³ per atom, and is listed with 12 atoms in its primitive cell. On its own mesh of k-points, that structure's gap is zero in r²SCAN+U (a full calculation may find another magnetic order, and a gap that differs by about 1 eV).", "Another structure of this formula, a measured one (COD 4336422) in space group Cmcm, lies 17 meV per atom below the crystal.", "Occupations of the d shells' natural orbitals, out of 1 for each spin, with U = 1 eV on Cr and 1.7 eV on Mn: Mn1, majority 0.99 × 3, 0.96, 0.95 and minority 0.09 × 2, 0.03 × 3; Mn2, majority 0.99 × 2, 0.98, 0.95 × 2 and minority 0.10 × 2, 0.03 × 3; Cr1, 0.46, 0.44, 0.43, 0.42, 0.41 in both spins; Cr2, majority 0.47 × 2, 0.44, 0.43 × 2 and minority 0.42 × 3, 0.41 × 2."]}, "run_times": {"relaxation_and_ground_state": ["The learned potential PET-OMat, first guess at the structure, which DFT may not use (24 atoms): 11 s on 4 vCPUs (AMD EPYC).", "r²SCAN+U single point, 24 runs (spin-polarised): from 4 s (24 atoms, 36 k-points, light settings) to 60 s (24 atoms, 144 k-points) on 16 vCPUs, summing to 6.2 min.", "r²SCAN+U single point, 6 runs (24 atoms, spin-polarised, light settings): from 28 s to 48 s (both of those: 24 k-points) on 4 vCPUs (Intel Xeon), summing to 3.7 min.", "r²SCAN+U relaxation (24 atoms, 36 k-points, spin-polarised, 5 steps): 28 s on 16 vCPUs (Intel Xeon).", "r²SCAN+U single point with band energies, 2 runs (48 atoms, 72 k-points, spin-polarised): 51 s (bands at 43 k-points) and 59 s (bands at 52 k-points) on 16 vCPUs (AMD EPYC).", "Together these used 2.5 vCPU-hours."]}}